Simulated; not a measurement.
{"formula": "CoRh4", "space_group": "R-3m", "property": "magnetic ground state among collinear orders", "method": {"name": "r²SCAN", "program": "dft", "known_error": "On metals of V to Ni other than oxides and halides in our tests, it told rightly whether a magnet has a net moment or is an antiferromagnet in 82 of 96, made strong magnets' net moments 14% too large on average, and gave moments to 13 of 22 that have no magnetic order. Its competing phases and elements may have used any of our builds. Put on one zero, their energies agreed within 0.13 meV per atom in nine of ten, but about one magnetic run in fifty ended in another state."}, "notes": ["The moments are spins alone, and a site's is that within a sphere whose radius is about 0.4 of its atom's shortest bond.", "A label such as Rh1 counts that element's sites, in the structure's order.", "Moments that are too large can reverse the polarisation's sign, as they do in iron.", "r²SCAN puts the magnetic metals Cr, Fe and Co too low in energy beside many of their compounds, so one that has been made can seem unstable, most of all where that element is among its competing phases.", "In our tests r²SCAN made most magnetic metals' net moments too large, a few by over half. A weak moment can be several times too large, and even a large one may not be real."], "caution": "Some of these results are doubtful; see the notes after them.", "structure": {"cell": {"a": 2.668, "c": 32.337}, "sites": [["Co", "3a", 0, 0, 0], ["Rh", "6c", 0, 0, 0.2004], ["Rh", "6c", 0, 0, 0.3971]], "relaxed_in": "r²SCAN", "starting_structure": "a calculated one from the Alexandria database"}, "values": {"magnetic_order": "ferromagnetic", "kind_of_order_is_decided_in_this_method": false, "net_moment_μB_per_formula_unit": 2.43, "magnetisation_T": 0.43, "site_moments_μB": {"Co": 2.17, "Rh1": -0.18, "Rh2": 0.37}, "spin_polarisation_at_fermi_level_percent": -17, "list_of_orders": [{"order": "parallel spins", "energy_meV_per_magnetic_atom": 0}, {"order": "spins opposed in none of the Co–Co pairs at 2.67 Å and half at 10.89 Å", "energy_meV_per_magnetic_atom": 4.4}, {"order": "spins opposed in none of the Co–Co pairs at 2.67 Å and all at 10.89 Å", "energy_meV_per_magnetic_atom": 14.0}, {"order": "spins opposed in 1/3 of the Co–Co pairs at 2.67 Å and 5/6 at 10.89 Å", "energy_meV_per_magnetic_atom": 96}]}, "ground_state": {"method": "r²SCAN", "program": "dft", "energy_above_hull_meV_per_atom": 42}, "notes_on_the_results": {"notes": ["By their coarse meshes of k-points, the list's energies can be several meV off.", "The polarisation is averaged over about 0.1 eV, and is negative since it favours the minority spin.", "The magnetic order is undecided, since the lowest states are too close to rank with confidence. One of them has opposed spins and no net moment, and the values are for another.", "This is the lowest state found from nine collinear starts. The list's distances and energies, per Co, are from rougher runs with fewer k-points, on the structure relaxed from parallel spins. With the two compared states relaxed and with the full k-points, the best other state lies 2.5 meV per Co higher. The list leaves out further states, from +175 up."]}}